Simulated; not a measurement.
{"material": "amorphous SiO₂/largely crystalline HfO₂ with an oxide layer of 50% In and 50% U", "family": "dipole layers between amorphous silica and largely crystalline hafnia", "design": {"dopant": "U", "codopant": "In", "share": 50}, "added_cations_1e14_per_cm2": {"In": 3.63, "U": 3.63}, "method": "Learned potentials made this structure. NEP89 quenched the two films, and PET-MAD relaxed them, and then, with every mass set to 25 u, melted the middle of the stack at 5000 K, held it at 3200 K for 4.5 ps, cooled it to 1400 K in 9 ps and then to 100 K, and relaxed it. r²SCAN at 500 eV (PAW, Γ point, dipole correction) then relaxed it for up to 12 steps, towards 0.12 eV/Å. Atoms tagged 0 stayed where the potentials put them, and those tagged 2 moved as one body. The undoped stacks' and crystalline oxides' values were calculated beforehand in the DFT code, with the same PAW files. A threshold shift is the vacuum step of a blank, which is the same stack with a layer of HfO₂, less this stack's.", "check_against_measurements": "This method missed its check: for six elements, differences between mean shifts were 0.32 V off, where 0.25 was allowed and predicting no change gives 0.44. That supports a large change's direction, and not its size. The other quantities are unchecked. No measured shift was compared for In. No measured shift was compared for U.", "limits": "There is no silicon channel, gate metal or fixed charge, and the layer was put at the interface by hand. The potentials have no explicit long-range electrostatics. PET-MAD's energies favour large dipoles more than r²SCAN's do, so it probably exaggerates differences between layers. The slab's free faces can set its gap. The melt's height is fixed by an assumed volume for each oxide, which the added thickness mostly repeats.", "note": "This is one small glass. Its step scatters from glass to glass by 0.6 to 1.2 V, depending on the layer, so only the mean of many is a prediction. A state's shares are as the DFT code divides it among the atoms, and another division would give other shares.", "zero_of_the_shifts": "The blank only adds HfO₂ to HfO₂, which should shift nothing, yet its vacuum step lies 0.26 ± 0.05 V from that of the stack with no layer, for an unknown cause. So the zero of these shifts is unsure by about that much, and those from the blank were mostly more negative than the measured ones. This layer's mean shift is negative from the blank and positive from the stack with no layer, so the calculation doesn't show which way it moves a threshold.", "threshold_shift_of_all_cells_V": {"mean": -0.14, "standard_error": 0.062, "cells": 125, "mean_from_the_stack_with_no_layer": 0.115}, "r2SCAN": {"vacuum_step_hafnia_less_silica_eV": -0.938, "slab_gap_eV": 1.445, "highest_filled_state_shares": {"Si": 0.0, "O": 0.95, "Hf": 0.04, "U": 0.0, "In": 0.0}, "lowest_empty_state_shares": {"Si": 0.0, "O": 0.08, "Hf": 0.0, "U": 0.92, "In": 0.0}, "threshold_shift_V": 0.317, "largest_force_left_eV_per_angstrom": 0.114, "dopants": {"In": {"effective_coordination_number": 4.4, "oxygen_bond_angstrom": 2.08, "share_of_its_oxygens_on_Si": 0.41, "share_of_its_oxygens_on_Hf": 0.47}, "U": {"effective_coordination_number": 4.56, "oxygen_bond_angstrom": 2.026, "share_of_its_oxygens_on_Si": 0.11, "share_of_its_oxygens_on_Hf": 0.56}}, "Si_O_Si_bridges": 43, "oxygens_on_one_Si": 10, "O_O_bonds": 0}, "structure_from_the_learned_potentials": {"cell_angstrom": [10.5, 10.5, 30.0], "elements": "Si O O Si Si O O O O Si O O O Si O Si O Si O O O O Si O Si Si Si Si O O Si O O O Si Si Si Si O O O O Si O O O Si O O O O O O O O Si O O O O O O O O O Si O Si O Si O Si O O O Hf O O Hf O Hf Hf Hf O O Hf Hf O Hf O O O Hf O Hf O O O O O Hf Hf O O Hf O Hf O O O O O O Hf Hf O O Hf O O O O O Hf O Hf O O O Hf O Hf O O O Hf Hf O O Hf O O O O O O U O O U In U In O U O In O O O O O O O O O O O O In", "tags": "01111010111010101101110001110011001101001000010100111111110111100010000121221121212121122221121111212221221111211112212212112222221221121211212111111111111111111111111111", "positions_angstrom": [[6.169, 8.598, 8.532], [9.284, 10.449, 12.33], [9.954, 3.188, 9.714], [8.187, 0.651, 11.371], [9.037, 1.789, 15.623], [3.147, 6.063, 6.772], [0.72, 6.163, 14.02], [7.966, 6.501, 6.029], [5.455, 8.474, 9.986], [8.279, 5.816, 11.687], [7.732, 2.09, 11.881], [3.481, 0.656, 8.192], [5.63, 4.256, 13.214], [1.668, 5.991, 7.463], [6.989, 10.035, 11.425], [1.436, 3.488, 6.163], [4.384, 3.022, 15.766], [2.762, 9.328, 11.942], [7.749, 8.847, 8.723], [1.584, 4.435, 10.834], [5.132, 0.796, 10.226], [0.772, 7.081, 11.525], [9.06, 3.06, 6.509], [9.16, 4.525, 7.153], [2.323, 1.757, 8.38], [0.116, 3.756, 11.07], [5.486, 5.114, 11.82], [1.234, 7.694, 10.07], [2.502, 4.258, 5.15], [5.231, 5.897, 5.372], [8.905, 7.904, 9.417], [6.956, 5.084, 11.086], [0.892, 1.212, 8.901], [1.892, 6.64, 8.942], [5.478, 9.836, 10.921], [9.226, 9.801, 13.792], [6.396, 6.218, 6.516], [0.868, 7.463, 13.119], [6.425, 4.864, 7.454], [9.197, 1.808, 7.542], [8.098, 6.072, 13.314], [5.918, 7.503, 7.372], [6.14, 3.351, 6.876], [2.119, 2.193, 6.827], [5.834, 2.175, 7.946], [2.998, 2.906, 9.292], [3.899, 4.96, 5.8], [4.331, 9.599, 12.024], [10.445, 3.09, 5.569], [4.702, 3.563, 6.127], [2.279, 8.359, 13.187], [3.071, 2.564, 11.911], [9.576, 4.826, 11.669], [0.438, 2.491, 12.066], [5.161, 6.591, 12.349], [3.016, 3.665, 10.713], [4.337, 4.568, 10.804], [8.908, 0.766, 9.914], [7.493, 2.953, 5.994], [7.484, 1.613, 15.139], [8.477, 7.197, 10.832], [2.4, 8.742, 10.48], [1.894, 0.192, 12.211], [9.209, 6.753, 8.36], [0.376, 6.528, 6.542], [5.028, 0.92, 8.611], [10.412, 8.53, 9.577], [9.854, 1.72, 9.025], [5.696, 10.062, 8.111], [9.309, 6.097, 6.912], [1.32, 4.409, 7.523], [1.817, 1.787, 12.565], [7.363, 10.126, 23.032], [7.83, 9.341, 14.386], [2.109, 2.39, 24.798], [5.613, 3.762, 23.322], [5.733, 6.194, 21.034], [10.331, 8.608, 13.726], [3.865, 6.345, 24.425], [5.482, 0.878, 17.31], [2.113, 3.76, 23.325], [5.672, 10.084, 18.944], [9.112, 9.012, 23.325], [5.498, 0.966, 20.522], [5.616, 5.2, 24.848], [7.413, 1.947, 20.664], [0.206, 7.496, 20.73], [7.361, 7.6, 22.841], [0.365, 6.347, 24.425], [0.36, 7.599, 22.84], [9.113, 7.641, 24.798], [5.616, 8.726, 21.232], [9.374, 0.025, 18.66], [5.614, 10.45, 24.848], [9.036, 4.743, 19.682], [6.586, 6.31, 16.023], [7.421, 5.987, 18.927], [7.474, 0.51, 19.126], [2.11, 7.64, 24.8], [10.358, 6.262, 19.02], [2.112, 9.011, 23.326], [7.364, 6.346, 24.424], [3.858, 7.599, 22.842], [6.325, 9.052, 16.808], [0.363, 1.097, 24.423], [0.363, 10.124, 23.034], [0.448, 2.164, 20.674], [2.206, 1.061, 21.116], [9.887, 0.507, 14.784], [0.527, 8.748, 19.083], [0.359, 2.348, 22.838], [5.169, 8.529, 14.496], [9.085, 3.455, 21.249], [7.545, 7.389, 17.331], [7.344, 7.467, 20.772], [9.113, 10.45, 24.848], [3.856, 2.348, 22.839], [5.716, 4.77, 19.616], [0.364, 4.876, 23.035], [2.114, 10.449, 24.849], [2.195, 3.698, 17.52], [5.61, 2.392, 24.794], [2.24, 3.595, 20.976], [3.986, 7.486, 20.668], [2.116, 5.198, 24.85], [3.863, 1.098, 24.423], [9.11, 2.392, 24.794], [3.863, 4.875, 23.035], [5.61, 7.641, 24.796], [9.113, 3.762, 23.322], [7.384, 3.466, 19.306], [7.364, 1.098, 24.421], [3.862, 10.124, 23.035], [1.652, 1.153, 16.661], [3.92, 8.936, 19.226], [5.612, 9.012, 23.324], [3.855, 2.197, 20.718], [7.358, 2.351, 22.838], [5.573, 3.494, 21.217], [0.287, 7.507, 17.398], [9.114, 5.2, 24.848], [9.081, 8.707, 21.116], [7.364, 4.877, 23.032], [9.014, 6.165, 21.095], [2.098, 8.612, 21.238], [0.642, 0.895, 19.081], [5.913, 10.17, 15.227], [4.263, 3.427, 19.01], [6.856, 8.408, 19.061], [2.13, 4.95, 18.988], [6.056, 6.668, 14.15], [1.719, 10.46, 15.173], [2.136, 10.023, 19.651], [1.926, 6.335, 17.514], [3.74, 2.07, 17.155], [2.023, 6.245, 20.526], [6.566, 2.515, 13.469], [9.505, 3.263, 15.162], [4.135, 6.021, 19.148], [9.224, 1.318, 17.146], [3.678, 0.113, 15.649], [5.442, 0.792, 13.735], [9.08, 8.802, 17.502], [3.428, 1.056, 18.807], [9.238, 1.028, 20.664], [1.915, 1.778, 14.172], [1.349, 8.83, 16.189], [9.313, 6.446, 16.46], [0.224, 3.696, 19.295], [9.515, 5.272, 14.754]]}, "structure_after_r2SCAN": {"cell_angstrom": [10.5, 10.5, 30.0], "elements": "Si O O Si Si O O O O Si O O O Si O Si O Si O O O O Si O Si Si Si Si O O Si O O O Si Si Si Si O O O O Si O O O Si O O O O O O O O Si O O O O O O O O O Si O Si O Si O Si O O O Hf O O Hf O Hf Hf Hf O O Hf Hf O Hf O O O Hf O Hf O O O O O Hf Hf O O Hf O Hf O O O O O O Hf Hf O O Hf O O O O O Hf O Hf O O O Hf O Hf O O O Hf Hf O O Hf O O O O O O U O O U In U In O U O In O O O O O O O O O O O O In", "tags": "01111010111010101101110001110011001101001000010100111111110111100010000121221121212121122221121111212221221111211112212212112222221221121211212111111111111111111111111111", "positions_angstrom": [[6.169, 8.598, 8.532], [9.311, 10.475, 12.377], [9.967, 3.196, 9.697], [8.216, 0.675, 11.41], [9.185, 1.808, 15.656], [3.147, 6.063, 6.772], [0.806, 6.201, 14.017], [7.966, 6.501, 6.029], [5.478, 8.481, 9.997], [8.32, 5.828, 11.673], [7.753, 2.106, 11.935], [3.481, 0.656, 8.192], [5.668, 4.243, 13.212], [1.668, 5.991, 7.463], [7.029, 10.047, 11.428], [1.436, 3.488, 6.163], [4.796, 2.951, 15.758], [2.809, 9.349, 11.901], [7.749, 8.847, 8.723], [1.609, 4.457, 10.797], [5.15, 0.799, 10.222], [0.81, 7.126, 11.524], [9.06, 3.06, 6.509], [9.16, 4.525, 7.153], [2.323, 1.757, 8.38], [0.148, 3.769, 11.04], [5.519, 5.122, 11.836], [1.251, 7.716, 10.056], [2.502, 4.258, 5.15], [5.231, 5.897, 5.372], [8.917, 7.916, 9.408], [6.986, 5.105, 11.093], [0.892, 1.212, 8.901], [1.892, 6.64, 8.942], [5.52, 9.849, 10.922], [9.338, 9.836, 13.842], [6.396, 6.218, 6.516], [0.947, 7.498, 13.114], [6.425, 4.864, 7.454], [9.197, 1.808, 7.542], [8.178, 6.101, 13.299], [5.918, 7.503, 7.372], [6.14, 3.351, 6.876], [2.119, 2.193, 6.827], [5.834, 2.175, 7.946], [3.02, 2.928, 9.256], [3.899, 4.96, 5.8], [4.37, 9.623, 12.024], [10.445, 3.09, 5.569], [4.702, 3.563, 6.127], [2.36, 8.388, 13.162], [3.115, 2.584, 11.848], [9.619, 4.841, 11.647], [0.482, 2.507, 12.043], [5.2, 6.596, 12.386], [3.05, 3.704, 10.672], [4.361, 4.616, 10.8], [8.929, 0.777, 9.945], [7.493, 2.953, 5.994], [7.635, 1.616, 15.16], [8.506, 7.212, 10.825], [2.428, 8.768, 10.442], [1.944, 0.215, 12.179], [9.209, 6.753, 8.36], [0.376, 6.528, 6.542], [5.028, 0.92, 8.611], [10.426, 8.542, 9.559], [9.854, 1.72, 9.025], [5.696, 10.062, 8.111], [9.309, 6.097, 6.912], [1.32, 4.409, 7.523], [1.873, 1.814, 12.512], [7.672, 10.114, 22.998], [7.982, 9.33, 14.499], [2.419, 2.378, 24.763], [5.923, 3.75, 23.288], [6.033, 6.188, 20.99], [10.46, 8.663, 13.753], [4.174, 6.333, 24.391], [5.731, 0.846, 17.342], [2.422, 3.748, 23.29], [5.971, 10.006, 18.983], [9.422, 9.0, 23.291], [5.764, 0.968, 20.491], [5.925, 5.188, 24.814], [7.687, 1.933, 20.644], [0.516, 7.487, 20.704], [7.671, 7.588, 22.806], [0.674, 6.335, 24.391], [0.67, 7.587, 22.806], [9.422, 7.629, 24.764], [5.927, 8.741, 21.173], [9.652, 0.004, 18.676], [5.924, 10.438, 24.813], [9.351, 4.724, 19.625], [6.871, 6.276, 15.96], [7.725, 5.948, 18.867], [7.751, 0.449, 19.157], [2.42, 7.628, 24.766], [10.715, 6.243, 18.988], [2.422, 8.999, 23.292], [7.674, 6.334, 24.39], [4.167, 7.587, 22.807], [6.473, 8.986, 16.86], [0.673, 1.085, 24.388], [0.672, 10.112, 23.0], [0.743, 2.176, 20.643], [2.49, 1.06, 21.109], [10.042, 0.539, 14.802], [0.817, 8.742, 19.047], [0.669, 2.336, 22.804], [5.282, 8.55, 14.533], [9.416, 3.465, 21.199], [7.797, 7.373, 17.293], [7.663, 7.442, 20.754], [9.422, 10.438, 24.814], [4.166, 2.336, 22.805], [6.028, 4.76, 19.588], [0.674, 4.864, 23.001], [2.423, 10.437, 24.815], [2.545, 3.752, 17.424], [5.92, 2.38, 24.759], [2.544, 3.602, 20.903], [4.275, 7.471, 20.647], [2.425, 5.186, 24.816], [4.173, 1.086, 24.389], [9.42, 2.38, 24.76], [4.173, 4.863, 23.0], [5.92, 7.629, 24.762], [9.423, 3.75, 23.288], [7.688, 3.441, 19.284], [7.673, 1.086, 24.387], [4.172, 10.112, 23.001], [1.798, 1.186, 16.592], [4.188, 8.926, 19.207], [5.922, 9.0, 23.29], [4.137, 2.194, 20.696], [7.668, 2.339, 22.804], [5.874, 3.486, 21.174], [0.558, 7.509, 17.37], [9.424, 5.188, 24.814], [9.385, 8.706, 21.059], [7.674, 4.865, 22.998], [9.328, 6.154, 21.031], [2.394, 8.617, 21.205], [0.912, 0.892, 19.057], [6.06, 10.156, 15.309], [4.568, 3.427, 18.947], [7.151, 8.347, 19.045], [2.431, 4.979, 18.938], [6.158, 6.693, 14.153], [1.884, 10.509, 15.123], [2.412, 10.029, 19.633], [2.23, 6.371, 17.466], [4.007, 2.09, 17.146], [2.333, 6.26, 20.521], [6.602, 2.516, 13.557], [9.631, 3.296, 15.214], [4.409, 6.008, 19.131], [9.403, 1.304, 17.164], [3.844, 0.167, 15.692], [5.597, 0.719, 13.772], [9.333, 8.774, 17.512], [3.622, 1.112, 18.79], [9.527, 1.04, 20.634], [2.039, 1.818, 14.121], [1.532, 8.931, 16.186], [9.572, 6.437, 16.473], [0.554, 3.701, 19.228], [9.595, 5.295, 14.738]]}, "run_times": ["melt and quench of 2 cells with the learned potential PET-MAD, 64 runs (170 atoms): 2,720 to 5,560 s each on 4 vCPUs (AMD EPYC, Intel Xeon).", "r²SCAN relaxation, 128 runs (170 atoms): 458 to 3,159 s each on 16 vCPUs (AMD EPYC, Intel Xeon).", "HSE06 single point, 4 runs (170 atoms): 828 to 1,350 s each on 16 vCPUs (AMD EPYC, Intel Xeon)."]}